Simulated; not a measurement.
{"formula": "La8IrAu2C", "space_group": "P-1", "property": "Mössbauer parameters", "of": {"nucleus": "193Ir"}, "method": {"name": "r²SCAN", "program": "dft", "known_error": "These runs use the DFT code's usual PAW data, as the ground state did."}, "notes": ["The hyperfine field rests on the calculated magnetic order, leaves out its orbital and dipolar parts, which can be as large, and isn't given as a value. It has hardly been tested at this nucleus, and may be several times off.", "Spin–orbit coupling is left out, which can move the gradients at and beside Ir and Au. In our tests it moved some heavy elements' by next to nothing, and Bi's in Bi₂Se₃ by over half.", "The gradients are those of the magnetic state, whose order, uneven filling of the orbitals or slight distortion can give a site a gradient or an asymmetry that the structure's symmetry forbids.", "The remaining notes are on the crystal's structure and ground state.", "r²SCAN can give a metal moments that are too large, or that the real one lacks, and can choose the wrong order."], "values": {"sites": {"Ir": {"isomer_shift_mm_per_s": 3.24, "quadrupole_splitting_mm_per_s": -7.27, "Vzz_1e21_V_per_m2": -45.9, "asymmetry": 0.41, "Vzz_axis": "at 87° to its shortest bond (to La)", "contact_hyperfine_field_T": null}}}, "structure": {"cell": {"a": 6.749, "b": 7.223, "c": 7.804, "alpha": 95.9, "beta": 103.17, "gamma": 92.54}, "sites": [["La", "2i", 0.1647, 0.6977, 0.4222], ["La", "2i", 0.2239, 0.6292, 0.9649], ["La", "2i", 0.2388, 0.1849, 0.3143], ["La", "2i", 0.2709, 0.0887, 0.7856], ["Ir", "1a", 0, 0, 0], ["Au", "2i", 0.4394, 0.4624, 0.6867], ["C", "1b", 0, 0, 0.5]], "relaxed_in": "r²SCAN", "starting_structure": "a calculated one from the Alexandria database"}, "ground_state": {"method": "r²SCAN", "program": "dft", "energy_above_hull_meV_per_atom": 75, "magnetic_order": "ferromagnetic"}, "notes_on_the_results": {"notes": ["The parameters are for atoms at rest. Velocities are for the γ ray of 73 keV. The splitting has the sign of eQVzz, for the ground level's tabulated quadrupole moment Q of +751 mb (Stone, IAEA, INDC(NDS)-0833, 2021).", "At Ir the calculation gives a contact hyperfine field of −11.8 T, counted as positive along the crystal's net spin moment.", "The isomer shift is against Ir metal, from the density at the nucleus by a straight line that is fitted to the measured shifts of 7 sites. So few sites make the known error itself unsure, and five of them are complex ions, which we calculated in salts of our own choice."]}, "run_times": {"this_property": ["r²SCAN single point with electric field gradients (12 atoms, 560 k-points, spin-polarised): 12 min on 16 vCPUs (Intel Xeon).", "r²SCAN single point with electric field gradients on a coarser k-mesh as a check (12 atoms, 280 k-points, spin-polarised): 4.7 min on 16 vCPUs (Intel Xeon).", "Together these used 4.4 vCPU-hours."]}}